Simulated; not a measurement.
{"formula": "C14H13N5O5", "space_group": "P-1", "property": "point defect", "of": {"defect": "H vacancy", "site": ["H", "2i", 0.3245, 0.4825, 0.4751]}, "method": {"name": "r²SCAN+rVV10 supercell at one k-point, searched from several starting structures in PBEsol, corrected for its size, and set against HSE06's band edges", "program": "VASP 6.6.1, with our DFT code for the band edges and the permittivity, and pydefect 0.10.1 for the correction"}, "caution": "Some of these results are doubtful; see the notes after them.", "structure": {"cell": {"a": 5.814, "b": 7.672, "c": 16.149, "alpha": 82.38, "beta": 81.01, "gamma": 86.44}, "sites": [["C", "2i", 0.0386, 0.4538, 0.1149], ["C", "2i", 0.0309, 0.4839, 0.807], ["C", "2i", 0.0707, 0.2212, 0.5222], ["C", "2i", 0.1015, 0.9716, 0.1008], ["C", "2i", 0.1086, 0.0574, 0.2458], ["C", "2i", 0.1638, 0.5025, 0.2333], ["C", "2i", 0.2074, 0.5481, 0.312], ["C", "2i", 0.2184, 0.9768, 0.1768], ["C", "2i", 0.2306, 0.6957, 0.5524], ["C", "2i", 0.2702, 0.4042, 0.1132], ["C", "2i", 0.2946, 0.6253, 0.4679], ["C", "2i", 0.4195, 0.9938, 0.319], ["C", "2i", 0.4413, 0.9012, 0.1822], ["C", "2i", 0.458, 0.0918, 0.7459], ["H", "2i", 0.0645, 0.8803, 0.7543], ["H", "2i", 0.0425, 0.9307, 0.9016], ["H", "2i", 0.0679, 0.5584, 0.9327], ["H", "2i", 0.071, 0.1539, 0.3956], ["H", "2i", 0.0316, 0.8422, 0.1014], ["H", "2i", 0.225, -0.0063, 0.0426], ["H", "2i", 0.2029, 0.4383, 0.7813], ["H", "2i", 0.2862, 0.1503, 0.7392], ["H", "2i", 0.3245, 0.4825, 0.4751], ["H", "2i", 0.3726, 0.5014, 0.3328], ["H", "2i", 0.4523, 0.6858, 0.4325], ["H", "2i", 0.4933, 0.0059, 0.3755], ["H", "2i", 0.4667, 0.1624, 0.8703], ["O", "2i", 0.255, 0.1566, 0.5399], ["O", "2i", 0.3491, 0.4315, 0.1845], ["O", "2i", 0.3592, 0.322, 0.9832], ["O", "2i", 0.3431, 0.6752, 0.6106], ["O", "2i", 0.381, 0.7292, 0.931], ["N", "2i", 0.0202, 0.7852, 0.5514], ["N", "2i", 0.0481, 0.6409, 0.3539], ["N", "2i", 0.0901, 0.6784, 0.4281], ["N", "2i", 0.2063, 0.0664, 0.3147], ["N", "2i", 0.4264, 0.3278, 0.0521]], "relaxed_in": "r²SCAN+rVV10", "starting_structure": "a measured one from the Crystallography Open Database"}, "values": {"host_band_gap_eV": 2.57, "stable_charges": [1, 0], "further_charges_may_be_stable": true, "transition_levels": [{"charges": "+1/0", "above_valence_band_eV": 0.85, "below_conduction_band_eV": 1.72}], "formation_energy_with_fermi_level_at_valence_band_top_eV": {"+1": 0.07, "0": 0.92}, "formation_energy_with_fermi_level_in_mid_gap_eV": 0.92, "growth_for_these_energies": {"chemical_potentials_from_elements_at_0_K_eV": {"H": -0.59}, "in_equilibrium_with": ["the phases into which the crystal would decompose, in its place", "elemental C", "solid C₃H₃O₃N₃ from the Materials Project", "solid NH₄CH₂O₂N from the Materials Project", "solid NH₄HCO₃ from the Materials Project"]}, "unpaired_electrons": {"+1": 0, "0": 1}, "capture_of_a_carrier": {"charge_before": 1, "captures": "electron", "zero_phonon_line_eV": 1.72, "relaxation_energy_eV": 0.42, "mean_phonon_energy_meV": 135, "huang_rhys_factor": null, "classical_barrier_to_nonradiative_capture_eV": 1.02, "emission_peak_if_radiative_eV": 1.31, "emission_width_at_300_K_eV": 0.56}}, "ground_state": {"method": "r²SCAN+rVV10", "program": "our DFT code", "energy_above_hull_meV_per_atom": 346, "magnetic_order": "none"}, "notes_on_the_results": {"notes": ["Charges from +3 to −1 were calculated, in a supercell of 148 atoms whose images lie 9.3 Å apart. There, at one mean-value k-point, away from Γ, VASP relaxed eleven defect structures with PBEsol, and then, with r²SCAN+rVV10, the best at each charge that the defect held. A relaxation stops, often at its first step in the second functional, once it is predicted to gain under 4 meV more in the first or 8 meV in the second, and that gain is counted. One that runs out of steps may have up to 50 meV left. The size correction (after Kumagai and Oba) uses a static permittivity of 2.7 to 6.2 by axis. Of two sites it is on the one that is lowest at a charge of +1, by 0.77 eV in PBEsol. Its other charges were started only there, and on another site its levels may differ. Of the 13 sites that H has, only three were calculated.", "Aligned by the mean electrostatic potential, HSE06's valence-band top lies 0.33 eV below r²SCAN+rVV10's, and its conduction-band bottom 0.33 eV above r²SCAN+rVV10's, whose gap is 1.91 eV with the supercell's settings. Unless it is said below, a deep level stays put while those edges move, so its depth changes by that edge's shift.", "It isn't clear whether one of its orbitals shifts with a band edge from r²SCAN to HSE06, which leaves its acceptor level (between 2.10 and 2.57 eV above the valence-band top) unsettled.", "At a charge of +1, one H atom nearby moves 1.2 Å, to lie between two empty sites, and then has 1 C at 1.09 Å. At a charge of 0, with one unpaired electron and 32% of the atoms' spin on one C, one H atom nearby moves 1.1 Å, to lie between two empty sites, and then has 1 C at 1.08 Å. At a charge of −1, one H atom nearby moves 1.0 Å, to lie between two empty sites, and then has 1 C at 1.07 Å.", "By these energies the crystal can't form from H₂, N₂ and O₂ at 1000 K and 1 bar (−0.71 eV for H, −1.03 eV for N and −1.10 eV for O), so, of the growths that its competing phases allow, the one that needs the least of those gases is taken, whether or not it is the best. These energies put the crystal 345 meV per atom above its competing phases of other formulas, so it is taken as level with them, which narrows the chemical potentials' range or fixes them.", "At a charge of +1 the defect can capture an electron from the conduction-band bottom, which frees 1.72 eV. The atoms then move, by 2.5 amu^½ Å in mass-weighted distance, and give 0.42 eV to phonons, so the emission peaks at 1.31 eV. Of that relaxation, 0.12 eV is the correction for the cell's size, mostly for the ions' polarisation beyond it. The motion and its forces are only those within the cell. By the forces that set off that motion, the phonons' mean energy is 135 meV, and so the Huang–Rhys factor is 3.1. That makes the band 0.56 eV wide at half its height in the cold, and 0.56 eV at 300 K. The two states' parabolas cross 1.0 eV up, which is the classical barrier to capture without light. Any error in HSE06's gap passes into these energies. Stiff modes rule the phonons' mean energy, and far softer ones the atoms' motion, so that Huang–Rhys factor can't be trusted. The electron is taken from its band's edge, though by this method it first traps itself in this crystal, by perhaps 0.28 eV, which would lower the zero-phonon line by as much. In our tests in GaN, this method's emission peaks were 0.15 to 0.9 eV too low.", "It didn't settle on every site, so a lower one may have been missed.", "The energy at a charge of −1 turns on whether one of its orbitals shifts with a band edge from r²SCAN to HSE06, so neither that nor its levels are settled. Whether a charge more negative than 0 is stable isn't known, since that turns on an energy that this method can't give.", "These numbers aren't settled, and are only for information. With the Fermi level at the valence-band top, the formation energy came out at 3.02 eV at a charge of −1. Counted from the valence-band top, the runs put the level (0/−1) at 2.10 eV.", "No growth is in equilibrium with so unstable a crystal. Its own atoms' chemical potentials are on average 0.35 eV higher than those that are used, and one element's may be many times that, which would shift the formation energies, but not the levels.", "Only the nearest neighbours are listed, so longer bonds may be left out. HSE06 often makes so wide a gap too narrow, by a few tenths of an eV or, in the widest, by over 2 eV, so levels may lie further from one edge or both than is given, and one just inside the true gap may be missed. The edges' error also passes into the formation energies of charged states, and of those with a shallow or localised carrier.", "The remaining notes are on the crystal's structure and ground state.", "Its volume ends 5% smaller than in the measured structure from which it began. The calculation leaves out thermal and zero-point expansion.", "In our tests on crystals of molecules, so narrow a gap in r²SCAN+rVV10 was typically 25 to 40% narrower than HSE06's, which may itself be too narrow."], "on_the_method": {"known_error": "This sort of defect wasn't checked systematically, but donors' levels deeper than 0.1 eV were 0.4 eV from measured ones on average, and anion vacancies' 0.6 eV; formation energies were 0.5 eV off for Schottky and Frenkel pairs, nearly all in halides, and a like calculation of neutral oxygen vacancies was 0.8 eV off."}}, "run_times": {"this_property": ["Our DFT code, r²SCAN single point, 2 runs (74 atoms): 9 s (18 k-points) and 33 s (60 k-points) on 16 vCPUs (AMD EPYC).", "Our DFT code, r²SCAN single point with band energies, 3 runs (74 atoms): from 17 s (32 k-points, bands at 4 k-points) to 26 s (18 k-points, bands at 72 k-points) on 16 vCPUs (AMD EPYC), summing to 65 s.", "Our DFT code, HSE06 single point with band energies (74 atoms, 18 k-points, bands at 3 k-points): 6.3 min on 32 vCPUs (AMD EPYC).", "Our DFT code, r²SCAN DFPT Γ-point phonons, permittivity and Born charges with their ground state (74 atoms, 24 k-points, further k-points of its own for the field's response): 3.7 min on 16 vCPUs (AMD EPYC).", "pydefect, finite-size charge corrections, 10 runs: 2 to 4 s each on 4 vCPUs, summing to 30 s.", "Its runs, timed or not, include those on the perfect crystal, and any on an element, but not those behind its hull of competing phases."]}}